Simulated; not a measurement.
{"formula": "Ti5NbSb2", "space_group": "P-4m2", "property": "magnetic moments under pressure", "method": {"name": "r²SCAN, from cells of slightly less and more volume with the shape and atoms relaxed, at 0 K", "program": "dft", "known_error": "In our tests of r²SCAN on three strongly magnetic metals, the net moment's fall with pressure was within 12% of the measured one in two of them, but three times too small in YFe₂, and in 29 crystals whose d ln m/d ln V was 1 or more, another meta-GGA found no magnetic order in half, and typically differed by a factor of two in the rest."}, "notes": ["The values leave out spin–orbit coupling.", "The remaining notes are on the crystal's structure and ground state.", "r²SCAN can give a metal moments that are too large, or that the real one lacks, and can choose the wrong order."], "values": {"log_moment_slope_with_log_volume": 1.49, "hydrostatic_bulk_modulus_GPa": 128}, "structure": {"cell": {"a": 5.242, "c": 5.225}, "sites": [["Ti", "1a", 0, 0, 0], ["Ti", "4k", 0.2476, 0.5, 0.2591], ["Nb", "1d", 0, 0, 0.5], ["Sb", "2g", 0, 0.5, 0.7568]], "relaxed_in": "r²SCAN", "starting_structure": "a calculated one from the Open Quantum Materials Database"}, "ground_state": {"method": "r²SCAN", "program": "dft", "energy_above_hull_meV_per_atom": 0, "magnetic_order": "ferromagnetic"}, "notes_on_the_results": {"notes": ["With 2% less and more volume (steps of 0.02 in ln V), and the shape and atoms relaxed, in the same magnetic order, the pressure changes by +2.67 and −2.46 GPa, which is a bulk modulus of 128 GPa. Each 1% of volume changes a by 0.34% and c by 0.32%.", "The integral of the spin density's size, which is 0.60 μB per atom, changes by −3.08% when squeezed and by +2.86% when stretched, so d ln m/d ln V is 1.49. The net moment changes by −0.084 and +0.068 μB per formula unit."]}, "run_times": {"this_property": ["r²SCAN relaxation in a fixed cell, 5 runs (8 atoms, 588 k-points, spin-polarised): from 18 s (1 step) to 38 s (4 steps) on 16 vCPUs (AMD EPYC), summing to 2.5 min."]}}